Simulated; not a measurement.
{"formula": "SrAuZn", "space_group": "C2/m", "property": "Bader charges", "method": {"name": "r²SCAN, with Bader's analysis of the density", "program": "our DFT code", "known_error": "In our tests on over 100 crystals, our DFT code's and VASP's mean charges of an element differed by 0.01 e in the median, and by about 0.3 e at most, in perchlorates, where our DFT code's match a calculation with all the electrons."}, "notes": ["A Bader charge is not an oxidation state: in a salt it's usually smaller, and in an alloy it also counts how the atoms share the space.", "Our own script averages the atoms' charges, and gives any maximum of the density on a bond between two like atoms of a non-metal or metalloid to those atoms.", "Electrons between the atoms, as in an electride, count as an atom's unless the density has a maximum there.", "The values leave out spin–orbit coupling."], "structure": {"cell": {"a": 11.02, "b": 4.572, "c": 7.671, "beta": 132.07}, "sites": [["Sr", "4i", 0.0473, 0, 0.3034], ["Au", "4i", 0.3227, 0, 0.2672], ["Zn", "4i", 0.3361, 0, 0.8995]], "relaxed_in": "r²SCAN", "starting_structure": "a calculated one from the Alexandria database"}, "values": {"mean_charges_e": {"Sr": 1.38, "Au": -1.2, "Zn": -0.18}, "mean_basin_volumes_Å3": {"Sr": 19.5, "Au": 31.0, "Zn": 21.2}}, "ground_state": {"method": "r²SCAN", "program": "our DFT code", "energy_above_hull_meV_per_atom": 33, "magnetic_order": "none"}, "notes_on_the_results": {"notes": ["The remaining notes are on the crystal's structure and ground state.", "The crystal lies 33 meV per atom above another structure of this formula, one from Alexandria in space group P-6m2."]}, "run_times": {"this_property": ["Our DFT code, r²SCAN single point with Bader charges (6 atoms, 672 k-points): 45 s on 4 vCPUs (Intel Xeon)."]}}